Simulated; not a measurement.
{"what": "The least recoil energy that knocks Si off a surface, as in sputtering and in the ion step of plasma atomic layer etching", "surface": "a rearranged form of bare β-Si₃N₄(0001)", "kick": "It's given to the Si atom, 25° from the outward normal, towards one azimuth that was drawn at random from those with no atom straight ahead.", "series": "Other records change the material, its ending, the modifier, its coverage, the kicked atoms or the angle.", "method": "Born–Oppenheimer molecular dynamics in plane-wave PAW DFT, with r²SCAN in VASP, a cutoff of 400 eV and no dipole correction. It has Γ alone, Gaussian smearing of 0.08 eV, whose free energy it follows, and the PAW files H, N and Si.", "search": "The kicked atoms are given one common velocity, and the rest start still, at 0 K. Velocity Verlet moves them on VASP's forces, with no thermostat and a time step that keeps each move under about 0.1 Å. As bonds stretch, the electrons are solved again from spin-polarised starts, and a lower state is taken. A trial near the threshold then goes back to about where that state became the lower. The energy that it still gains is added to the outward motion of the kicked atoms and their ligands. A trial ends once the leading atom has turned back, or has come clear, with whatever it carries, by 2.5 Å more than the covalent radii's sum and at least 4 Å, or by 0.8 Å less once it's over the whole slab and pulled by under 0.2 eV/Å. One that does neither in 1.6 ps or 700 steps, or that nears the slab's next image, counts as not leaving. One that is clear counts as leaving if it has energy to spare. That is its kinetic energy along the normal, less the binding that remains and the numerical drift of the total energy, of which a hot molecule, or one with atoms that weren't kicked, is charged only its rise's share. The binding comes from the slab and the fragment calculated apart, each neutral and as it stands. Kicks are tried until one that takes it off and one that doesn't lie within 6%. That assumes that a stronger kick never does less, which can fail where the atom runs into others or can take them with it. Where that seemed likely, a weaker kick was tried too.", "limits": "This is one site and one direction, and counts only the first flight. What leaves is taken to be neutral, and the electrons stay in their lowest state that was found. Their total spin is free to change, which a real flight may be too quick for, and would then cost more. There are no vibrations, which would spread the threshold, and no spin–orbit coupling, which would lower it for a heavy open-shell atom. It isn't the ion energy at which sputtering begins, since an ion passes on only part of its energy, and that has to be turned outwards.", "check_against_measurements": "Three thresholds in r²SCAN were checked against electron-beam damage. A threshold's largest part is the energy to free an atom, which was checked by 24 elements' cohesive energies, without zero-point or spin–orbit terms. In r²SCAN those are a mean of 0.36 eV (6%) off, and the differences between elements 0.51 eV (25%), of which 94% have the right sign. The three thresholds meet the marks that were set beforehand, and those differences miss theirs, of 20%. Neither check has a surface of this sort, so it's unchecked.", "slab": "H₁₈N₆₀Si₄₅, over 150 Å². The slab was cut from the bulk crystal, with five atomic planes. Its lowest layers are held at the bulk's places, and their cut bonds are capped with H. Its top was annealed with the learned potential PET-MAD-S 1.6, and r²SCAN+rVV10 then chose among several forms. This is the cleaved face, whose threefold Si and twofold N atoms have states in the gap. The crystal's own narrow channels run straight through the slab, to its held back. All that, and any count in its name, describes the surface as it was first made. A further search with nothing added, on learned potentials and then in DFT, found a rearranged form, which is the start here. Its energy against the first, in eV a cell, is -1.51 in r²SCAN+rVV10, -1.93 in RPBE and -1.71 in rev-vdW-DF2. Back bonds broken: 3 Si–N. New ones: 9 Si–N. Pairs of tetrahedra that share an edge, which may be unusually reactive: 9, against 0 at first. A real surface needn't have this form. Its lattice is r²SCAN+rVV10's, from our DFT code. Its free atoms were relaxed in r²SCAN in VASP, to a largest force of 0.03 eV/Å.", "threshold_in_r²SCAN": {"eV": 19.2, "between_eV": [18.72, 19.74], "found": "as the middle of those two kicks, to within 2.7%", "the_Si_leaves_just_above_it_as": "SiN"}, "the_kicked_atoms": {"about": "In r²SCAN, before the kick. Bonds are judged by distance, up to 1.25 times the covalent radii's sum, but none is counted between a compound's cations, and only one for an H on a non-metal. Bader's charges scatter by about 0.1 e between like atoms.", "kicked_mass_Da": 28.1, "depth_of_the_Si_under_the_highest_atom_Å": 0.66, "bonds_to_the_rest_Å": {"Si–N": [1.63, 1.7, 1.76]}, "Bader_charges_e": {"the_kicked_Si": 2.9, "mean_of_the_atoms_that_hold_it": {"N": -2.22}}, "the_slab's_gap_on_these_k_points_eV": 3.23}, "frozen_removal_energy": {"about": "The energy to take the kicked atoms far away with every atom frozen, theirs and the slab's, as single points on the r²SCAN structure. The slab and the free atoms are each neutral, and each the lowest that a few starting spins led to. The other methods start from r²SCAN's electronic states, and only rVV10 has long-range dispersion. Nothing relaxes, so it's more than a desorption energy.", "eV": {"r²SCAN": 13.12, "r²SCAN+rVV10": 13.3, "PBEsol": 13.82, "RPBE": 12.21, "HSE06": 13.29}, "the_methods": "agree that it costs energy", "spread_eV": 1.62, "spread_%_of_r²SCAN's": 12.3, "moments_in_r²SCAN_μB": {"free Si": 2, "the slab that is left": 2.0}}, "trials_in_r²SCAN": [{"kick_eV": 17.76, "outcome": "the Si turned back", "after_fs": 101, "steps_calculated": 118, "highest_rise_Å": 4.39, "gained_by_changes_of_spin_state_eV": 0.1, "drift_of_the_total_energy_%_of_the_kick": 0.4}, {"kick_eV": 18.72, "outcome": "the Si turned back", "after_fs": 141, "steps_calculated": 113, "highest_rise_Å": 4.82, "gained_by_changes_of_spin_state_eV": 0.13, "drift_of_the_total_energy_%_of_the_kick": 0.8}, {"kick_eV": 19.74, "outcome": "SiN leaves", "after_fs": 102, "steps_calculated": 86, "highest_rise_Å": 5.1, "kinetic_energy_along_the_normal_eV": 1.0, "binding_that_remains_eV": 0.11, "spare_eV": 0.85, "gained_by_changes_of_spin_state_eV": 0.07, "drift_of_the_total_energy_%_of_the_kick": 0.4}, {"kick_eV": 20.83, "outcome": "SiN leaves", "after_fs": 96, "steps_calculated": 86, "highest_rise_Å": 5.27, "kinetic_energy_along_the_normal_eV": 1.29, "binding_that_remains_eV": 0.09, "spare_eV": 1.2, "gained_by_changes_of_spin_state_eV": 0.07, "drift_of_the_total_energy_%_of_the_kick": 0.0}], "the_slowest_flight_that_left": {"about": "In r²SCAN, after the kick of 19.74 eV. The rise, the kinetic energy and the pull are along the normal, for the centre of mass of the kicked atoms with any ligands that hung on them, less any that have broken away. Their moment is that within the PAW spheres, which hold only part of it.", "columns": ["fs", "rise_Å", "kinetic_energy_eV", "the_cell's_potential_energy_eV", "pull_back_eV_per_Å", "moment_μB"], "rows": [[5.54, 0.57, 14.43, 2.41, 3.39, 0.0], [10.6, 1.07, 13.93, 3.21, 0.84, 0.25], [15.83, 1.57, 12.68, 4.56, 3.27, 0.03], [21.36, 2.07, 10.57, 6.11, 5.27, 0.03], [27.48, 2.55, 7.79, 8.23, 5.91, 0.05], [34.59, 3.02, 5.12, 10.22, 5.28, 0.14], [44.63, 3.53, 2.77, 11.41, 3.88, 0.31], [58.71, 4.0, 0.65, 11.66, 5.84, 0.06], [76.83, 4.52, 2.73, 12.6, 4.17, 0.01], [93.91, 5.02, 0.38, 14.64, 4.38, 0.21]], "hardest_pull_eV_per_Å": 5.92, "at_a_rise_of_Å": 2.47, "as_SiN_comes_clear": {"angle_from_the_normal_deg": 58, "kinetic_energy_of_its_sideways_motion_eV": 2.51, "kinetic_energy_of_its_rotation_and_vibration_eV": 1.63, "kinetic_energy_of_the_slab_eV": 1.8, "largest_move_of_an_atom_of_the_slab_Å": 0.72}}, "least_energy_of_a_particle_that_could_give_the_kick": {"about": "By the kinematics of one elastic head-on collision, from the r²SCAN threshold. They hold only for one direct hit from behind the atom, as by an electron that has crossed a thin foil, and aren't thresholds for a plasma's ions.", "an_ion_eV": {"He": 44.0, "Ne": 19.8, "Ar": 19.8, "Kr": 25.6, "Xe": 33.1}, "an_electron_keV": 205.0}, "tests_of_the_method": {"The frozen removal energy in r²SCAN on a shifted 2×2 mesh": {"eV": 13.12, "difference_eV": -0.01, "difference_%": 0.0}}, "structure": {"about": "In Å, with atoms counted from 0.", "cell": [[13.158, 0.0, 0.0], [-6.579, 11.395, 0.0], [0.0, 0.0, 21.5]], "symbols": ["Si", "Si", "Si", "Si", "Si", "Si", "Si", "Si", "Si", "N", "N", "N", "N", "N", "N", "N", "N", "N", "N", "N", "N", "Si", "Si", "Si", "Si", "Si", "Si", "Si", "Si", "Si", "N", "N", "N", "N", "N", "N", "N", "N", "N", "N", "N", "N", "H", "H", "H", "H", "H", "H", "H", "H", "H", "H", "H", "H", "H", "H", "H", "H", "H", "H", "Si", "Si", "Si", "Si", "Si", "Si", "Si", "Si", "Si", "N", "N", "N", "N", "N", "N", "N", "N", "N", "N", "N", "N", "Si", "Si", "Si", "Si", "Si", "Si", "Si", "Si", "Si", "N", "N", "N", "N", "N", "N", "N", "N", "N", "N", "Si", "Si", "Si", "Si", "Si", "Si", "Si", "Si", "Si", "N", "N", "N", "N", "N", "N", "N", "N", "N", "N", "N", "N", "N", "N"], "positions": [[1.52, 2.207, 3.197], [1.52, 9.804, 3.197], [8.099, 6.006, 3.197], [3.908, 4.011, 3.197], [10.487, 0.212, 3.197], [-2.672, 7.809, 3.197], [1.152, 5.177, 3.197], [7.731, 1.378, 3.197], [7.731, 8.975, 3.197], [2.193, 3.798, 3.197], [8.772, 0.0, 3.197], [-4.386, 7.597, 3.197], [-0.203, 9.989, 3.197], [6.376, 6.19, 3.197], [-0.203, 2.392, 3.197], [4.609, 2.426, 3.197], [4.609, 10.023, 3.197], [-1.97, 6.225, 3.197], [-4.406, 10.375, 3.197], [2.173, 6.577, 3.197], [8.752, 2.779, 3.197], [5.059, 1.591, 4.649], [5.059, 9.188, 4.649], [-1.52, 5.39, 4.649], [-3.908, 11.183, 4.649], [2.672, 7.384, 4.649], [9.251, 3.586, 4.649], [-1.152, 10.017, 4.649], [5.427, 6.218, 4.649], [-1.152, 2.42, 4.649], [4.386, 0.0, 4.649], [4.386, 7.597, 4.649], [-2.193, 3.798, 4.649], [0.203, 5.205, 4.649], [6.782, 1.406, 4.649], [6.782, 9.003, 4.649], [1.97, 1.372, 4.649], [1.97, 8.969, 4.649], [8.549, 5.171, 4.649], [4.406, 4.818, 4.649], [10.985, 1.02, 4.649], [-2.173, 8.617, 4.649], [4.546, 1.866, 2.36], [4.546, 9.463, 2.36], [-2.033, 5.664, 2.36], [-3.89, 10.602, 2.359], [2.69, 6.803, 2.359], [9.268, 3.005, 2.359], [-0.657, 10.323, 2.36], [5.922, 6.525, 2.36], [-0.657, 2.727, 2.36], [1.971, 1.461, 2.0], [1.971, 9.058, 2.0], [8.55, 5.26, 2.0], [4.328, 4.775, 2.0], [10.907, 0.976, 2.0], [-2.251, 8.573, 2.0], [0.28, 5.159, 2.0], [6.859, 1.361, 2.0], [6.859, 8.958, 2.0], [1.441, 2.179, 6.114], [1.441, 9.777, 6.114], [8.02, 5.979, 6.113], [3.917, 4.001, 6.066], [10.497, 0.203, 6.066], [-2.662, 7.801, 6.066], [1.23, 5.111, 6.068], [7.809, 1.312, 6.068], [7.809, 8.909, 6.067], [2.232, 3.707, 6.085], [8.812, -0.091, 6.085], [-4.347, 7.505, 6.085], [-0.248, 10.093, 6.104], [6.331, 6.295, 6.104], [-0.248, 2.496, 6.104], [4.734, 2.447, 6.146], [4.735, 10.043, 6.146], [-1.845, 6.246, 6.146], [-4.386, 10.367, 6.102], [2.193, 6.569, 6.102], [8.772, 2.771, 6.102], [5.327, 1.724, 7.647], [5.327, 9.32, 7.647], [-1.252, 5.522, 7.647], [-3.886, 11.274, 7.575], [2.693, 7.475, 7.576], [9.272, 3.677, 7.575], [-1.207, 10.127, 7.566], [5.372, 6.329, 7.566], [-1.208, 2.53, 7.566], [4.414, 7.799, 7.794], [0.418, 4.921, 7.626], [6.997, 1.123, 7.626], [6.997, 8.72, 7.626], [1.612, 1.214, 7.514], [1.612, 8.811, 7.514], [8.192, 5.013, 7.513], [4.186, 5.1, 7.317], [10.765, 1.302, 7.317], [-2.393, 8.899, 7.317], [0.411, 0.406, 8.607], [0.411, 8.003, 8.607], [6.99, 4.206, 8.606], [4.402, 4.398, 8.89], [4.401, 11.994, 8.891], [-2.178, 8.196, 8.891], [1.668, 5.195, 8.841], [8.246, 1.398, 8.842], [-4.911, 8.994, 8.841], [9.416, 0.476, 9.496], [-1.064, 6.861, 8.727], [5.915, 5.509, 9.042], [-4.829, 10.684, 8.972], [5.515, 3.063, 8.728], [8.329, 3.088, 8.972], [2.838, 4.274, 9.497], [1.75, 6.886, 8.972], [5.515, 10.659, 8.727], [-2.165, 4.001, 7.793], [-0.664, 1.711, 9.042], [-3.742, 8.073, 9.497], [-0.664, 9.307, 9.041], [-2.165, 11.598, 7.794]], "held_atoms": [0, 1, 2, 3, 4, 5, 6, 7, 8, 9, 10, 11, 12, 13, 14, 15, 16, 17, 18, 19, 20, 21, 22, 23, 24, 25, 26, 27, 28, 29, 30, 31, 32, 33, 34, 35, 36, 37, 38, 39, 40, 41, 42, 43, 44, 45, 46, 47, 48, 49, 50, 51, 52, 53, 54, 55, 56, 57, 58, 59], "kicked_atoms": [106], "direction_of_the_kick": [0.269, 0.326, 0.906], "moves_of_over_0.2_Å_by_the_end_of_the_trial_at_19.74_eV": {"Si 63": [-0.01, 0.12, 0.21], "Si 81": [-0.02, 0.13, 0.17], "N 97": [-0.12, 0.09, 0.43], "Si 103": [0.44, 0.27, 0.49], "Si 106": [2.92, 1.45, 5.1], "N 111": [0.36, 0.19, 0.05], "N 113": [0.16, 0.13, 0.21], "N 115": [2.38, 2.43, 2.79], "N 116": [0.02, 0.33, 0.23]}}, "run_times": ["r²SCAN relaxation in VASP (123 atoms): 305 s on 32 vCPUs (AMD EPYC).", "single point in VASP (r²SCAN), 6 runs (121 to 123 atoms): 78 to 705 s each on 32 vCPUs (AMD EPYC, Intel Xeon).", "single points of a free atom or molecule in VASP, in several spin states (r²SCAN), 3 runs (1 to 2 atoms): 33 to 69 s each on 16 vCPUs (AMD EPYC, Intel Xeon).", "a leg of a r²SCAN trajectory in VASP, 16 runs (123 atoms): 201 to 5,976 s each on 32 vCPUs (AMD EPYC, Intel Xeon).", "single points in VASP (r²SCAN, r²SCAN+rVV10, PBEsol, RPBE), 2 runs (122 to 123 atoms): 122 to 379 s each on 32 vCPUs (AMD EPYC).", "single points of a free atom or molecule in VASP, in several spin states (r²SCAN, r²SCAN+rVV10, PBEsol, RPBE) (1 atoms): 51 s on 16 vCPUs (AMD EPYC).", "r²SCAN single point in VASP, with Bader's charges by critic2 (123 atoms): 148 s on 32 vCPUs (AMD EPYC).", "single points in VASP (r²SCAN, HSE06), 2 runs (122 to 123 atoms): 410 to 1,046 s each on 32 vCPUs (AMD EPYC).", "single points of a free atom or molecule in VASP, in several spin states (r²SCAN, HSE06) (1 atoms): 46 s on 16 vCPUs (AMD EPYC)."]}